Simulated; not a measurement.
{"formula": "TiNbZn", "space_group": "Fmm2", "property": "magnetic ordering temperature, exchange couplings and magnons", "method": {"name": "r²SCAN linear response, with a classical Monte Carlo", "program": "The DFT code and UppASD 6.0.2"}, "notes": ["The spins are turned slightly, with all the electrons free to relax, and the energy is mapped on E = −Σ J e·e over pairs of unit vectors, so a positive J favours parallel spins.", "The Curie–Weiss temperature is much rougher than an ordering temperature, and can have the wrong sign where couplings compete.", "A coupling's neighbours are the number of such pairs that an atom of its first site has, on average.", "The remaining notes are on the crystal's structure and ground state.", "r²SCAN can give a metal moments that are too large, or that the real one lacks, and can choose the wrong order."], "caution": "Some of these results are doubtful; see the notes after them.", "values": {"neel_temperature_K": 131, "mean_field_temperature_K": 260, "curie_weiss_temperature_K": 243, "model_keeps_the_order": true, "magnon_bandwidth_meV": 487, "fastest_magnon_speed_km_per_s": 13, "mean_spins_with_what_they_induce_μB": {"Ti": 0.62}, "chief_couplings": [{"pair": "Ti–Ti", "distance_Å": 2.75, "neighbours": 4, "spins": "parallel", "J_meV": 20.9}, {"pair": "Ti–Ti", "distance_Å": 3.71, "neighbours": 2, "spins": "parallel", "J_meV": -5.8}, {"pair": "Ti–Ti", "distance_Å": 4.06, "neighbours": 2, "spins": "parallel", "J_meV": -2.4}, {"pair": "Ti–Ti", "distance_Å": 5.5, "neighbours": 4, "spins": "parallel", "J_meV": 1.1}, {"pair": "Ti–Ti", "distance_Å": 5.93, "neighbours": 4, "spins": "parallel", "J_meV": -0.5}, {"pair": "Ti–Ti", "distance_Å": 6.37, "neighbours": 4, "spins": "parallel", "J_meV": -1.4}, {"pair": "Ti–Ti", "distance_Å": 10.09, "neighbours": 8, "spins": "opposed", "J_meV": -0.21}]}, "structure": {"cell": {"a": 3.713, "b": 4.064, "c": 13.06}, "sites": [["Ti", "4a", 0, 0, 0], ["Nb", "4a", 0, 0, 0.3253], ["Zn", "4a", 0, 0, 0.6599]], "relaxed_in": "r²SCAN", "starting_structure": "a calculated one from the Alexandria database"}, "ground_state": {"method": "r²SCAN", "program": "dft", "energy_above_hull_meV_per_atom": 62, "magnetic_order": "antiferromagnetic", "kind_of_order_is_decided_in_this_method": false}, "notes_on_the_results": {"notes": ["In this calculation it is a metal.", "All of one atom's couplings add up to: Ti +67.1 meV. In such a sum each counts as positive where it favours this order. The model fades them out between 12 and 24 Å, and each sum is of the faded ones, though the chief couplings are given whole. In the model, parallel spins lie 2.2 meV per spin above this order, with the structure held.", "In the model this order is stable against every small turn, so no spiral, canting or other order lies lower.", "Moments this small change their size as they turn, which the model leaves out, so the temperatures may be wrong by a factor of two or more. Couplings that oppose this order cancel 32% of those that favour it. The Monte Carlo's figure is sensitive to errors in that share.", "The magnons are from linear spin-wave theory without anisotropy. The long waves' speed in the slowest direction couldn't be settled. The higher magnons would be broadened by the electrons' spin flips. The model holds these small moments at a fixed size, so its magnons may be far off.", "The response is on a k-mesh of 972 points, with a smearing of 0.1 eV.", "A metal's distant couplings converge slowly. In our test on 142 metals of up to 16 atoms, by the force theorem, a k-mesh 1.5 times as fine, with the couplings faded out by 36 Å, changed the mean-field temperature by a median 1%. It changed those stiffnesses and magnon speeds that we would give as values by a median 3%, and one in ten by over 14%, and it reversed the order's stability against small turns in 9 of the metals.", "The remaining notes are on the crystal's structure and ground state.", "The magnetic order is undecided, since the lowest states are too close to rank with confidence."]}, "run_times": {"this_property": ["r²SCAN single point (6 atoms, 200 k-points, spin-polarised, light settings): 9 s on 4 vCPUs (AMD EPYC).", "r²SCAN single point with exchange couplings (6 atoms, 972 k-points, spin-polarised): 21 min on 8 vCPUs (Intel Xeon).", "UppASD, classical Heisenberg Monte Carlo temperature scan with the model's ground state and spin waves (2 spins and 1,172 couplings per cell, supercells of some thousands of spins): 12 min on 2 vCPUs (AMD EPYC).", "Together these used 3.2 vCPU-hours."]}}